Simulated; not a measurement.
{"formula": "Cs2RbK3Br6", "space_group": "C2/m", "property": "spin–orbit splittings at the band edges", "method": {"name": "r²SCAN with spin–orbit coupling", "program": "dft", "known_error": "In our tests on 11 semiconductors with no atom heavier than tellurium, r²SCAN's split-off energies were typically 5% under the measured ones (in Carrier and Wei, arXiv:cond-mat/0403409), while its gaps are usually too narrow, and its spin splittings have had only one test against measurement (Sakano et al., arXiv:1205.3005)."}, "notes": ["The bands, and so the gap, were made self-consistent with spin–orbit coupling, with no atom moved.", "The crystal has an inversion, which with time reversal keeps every level twofold, so no band's spins are split.", "The remaining notes are on the crystal's structure and ground state.", "The gap of a halide in r²SCAN+rVV10 is typically 25 to 35% too narrow, by our tests."], "caution": "Some of these results are doubtful; see the notes after them.", "values": {"r²SCAN_gap_without_the_coupling_eV": 4.99, "r²SCAN_gap_with_the_coupling_eV": 4.84, "valence_top_at": "Γ", "conduction_bottom_at": "Γ", "valence_spin_splitting_meV": 0, "valence_spin_splitting_coefficient_α_eV_Å": 0, "conduction_spin_splitting_meV": 0, "conduction_spin_splitting_coefficient_α_eV_Å": 0}, "structure": {"cell": {"a": 21.093, "b": 4.79, "c": 9.708, "beta": 104.15}, "sites": [["Cs", "4i", 0.3334, 0, 0.6654], ["Rb", "2a", 0, 0, 0], ["K", "2c", 0, 0, 0.5], ["K", "4i", 0.333, 0, 0.1633], ["Br", "4i", 0.1598, 0, 0.6019], ["Br", "4i", 0.1692, 0, 0.0672], ["Br", "4i", 0.4939, 0, 0.254]], "relaxed_in": "r²SCAN+rVV10", "starting_structure": "a calculated one from the Alexandria database"}, "ground_state": {"method": "r²SCAN+rVV10", "program": "dft", "energy_above_hull_meV_per_atom": 25, "magnetic_order": "none"}, "notes_on_the_results": {"notes": ["Without the coupling, the valence edge at Γ has three levels within 22 meV. With it, the second pair of levels there lies 16 meV lower than the first, and the third 108 meV lower. The closest fit to one threefold level has a split-off energy of 98 meV. That doesn't count as a value, since without the coupling another level lies only 64 meV beyond them, and may be among those pairs.", "Without the coupling, the conduction edge isn't a threefold level that lies clear of the other bands, so it gets no split-off energy."]}, "run_times": {"this_property": ["r²SCAN single point, 2 runs (12 atoms): 5 s (24 k-points) and 12 s (96 k-points) on 4 vCPUs (AMD EPYC).", "r²SCAN single point with band energies (12 atoms, 24 k-points, bands at 74 k-points): 17 s on 16 vCPUs (Intel Xeon).", "r²SCAN single point with band energies (12 atoms, 24 k-points, bands at 5 k-points): 6 s on 4 vCPUs (AMD EPYC).", "r²SCAN+SOC single point with band energies (12 atoms, 24 k-points, with a search for the band edges over many further k-points): 24 s on 16 vCPUs (Intel Xeon).", "Together these used 12 vCPU-minutes."]}}